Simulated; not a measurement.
{"formula": "Rb2PuI2Cl4", "space_group": "C2/m", "property": "magnetic ground state among collinear orders", "method": {"name": "r²SCAN+rVV10", "program": "dft", "known_error": "On compounds of Ce, Yb and the actinides in our tests, it told rightly whether a magnet has a net moment or is an antiferromagnet in 29 of 41, and gave moments to 30 of 43 that have no magnetic order."}, "notes": ["The moments are spins alone, and a site's is that within a sphere whose radius is about 0.4 of its atom's shortest bond.", "The values with spin–orbit coupling rest on a further run, with no atom moved and the spins started along c. All the others leave it out. A small change in an actinide's spin doesn't show that the coupling matters little.", "A partly filled 5f shell has several states in r²SCAN, and a calculation can end in one that is up to 0.1 eV per atom above the lowest, with another gap and another ranking of the magnetic orders. An order of the 5f electrons can distort a crystal far more here than it really does: in our tests it strained a cubic one by 3.5%.", "The moments on plutonium are the spins alone, without the orbital moment, which opposes the spin and is usually as large or larger. The real moments on plutonium, and their order, may be quite different, or they may vanish.", "r²SCAN puts the filled 5f levels of plutonium too high and the empty ones too low, so the real gap may be much wider than r²SCAN's, as it was by 1.5 to 2 eV in our tests of three dioxides."], "caution": "Some of these results are doubtful; see the notes after them.", "values": {"magnetic_order": "antiferromagnetic", "kind_of_order_is_decided_in_this_method": true, "net_moment_μB_per_formula_unit": 0.0, "site_moments_μB": {"Pu": [3.93, -3.93], "I": [0.05, -0.05]}, "with_spin_orbit": {"sizes_of_spin_moments_μB": {"Pu": 3.73}}, "without_it_on_the_same_k_points": {"sizes_of_spin_moments_μB": {"Pu": 3.93}}, "list_of_orders_from_another_structure_or_filling": [{"order": "the ground state's order (spins opposed in half of the Pu–Pu pairs at 7.58 Å and half at 7.68 Å)", "energy_meV_per_magnetic_atom": -203}, {"order": "spins opposed in none of the Pu–Pu pairs at 7.58 Å and all at 7.68 Å", "energy_meV_per_magnetic_atom": -7.3}, {"order": "spins opposed in all of the Pu–Pu pairs at 7.58 Å and half at 7.68 Å", "energy_meV_per_magnetic_atom": -3.7}, {"order": "parallel spins", "energy_meV_per_magnetic_atom": 0}]}, "structure": {"cell": {"a": 13.279, "b": 7.448, "c": 7.7, "beta": 123.29}, "sites": [["Rb", "4i", 0.2413, 0, 0.6933], ["Pu", "2a", 0, 0, 0], ["I", "4i", 0.2668, 0, 0.1953], ["Cl", "8j", 0.0373, 0.2405, 0.273]], "relaxed_in": "r²SCAN+rVV10", "starting_structure": "a calculated one from the Alexandria database"}, "ground_state": {"method": "r²SCAN+rVV10", "program": "dft", "energy_above_hull_meV_per_atom": 55}, "notes_on_the_results": {"notes": ["By their coarse meshes of k-points, the list's energies can be several meV off.", "The crystal's relaxation began in space group I4/mmm with 9 atoms in the primitive cell, and didn't keep that symmetry.", "Spins are parallel out to 7.45 Å, and opposed in all of the Pu–Pu pairs at 7.61 Å and in all at 7.70 Å. With its spins parallel, the net moment is 4.00 μB per formula unit, which counts the spin outside the spheres too.", "This is the lowest state found from four collinear starts. The list's distances and energies, per Pu, are from rougher runs with fewer k-points, on the structure to which parallel spins first relaxed. With the two compared states relaxed and with the full k-points, this state lies 1.0 meV per Pu below parallel spins.", "Parallel spins gain 339 meV per Pu by a distortion that changes the crystal's symmetry, to which an opposed order led, and the comparison allows for that. Much of that gain may come from another filling of the f orbitals, and not from the atoms' moves.", "The list is from before parallel spins gained 339 meV per Pu, so its differences hold much of that gain, and aren't couplings of the spins."]}}